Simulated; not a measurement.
{"formula": "ZrB2", "space_group": "P6/mmm", "property": "the elastic constants, and the bulk, shear and Young's moduli", "method": {"name": "small strains, starting from the crystal as relaxed in vdW-DF3-opt2", "program": "VASP 6.6.1", "run_in": "vdW-DF3-opt2", "as_run": ["VASP strained the relaxed crystal, in vdW-DF3-opt2."], "in_general": "The cell is strained slightly along each independent direction, its atoms are relaxed, and the elastic constants are read from the stresses, in the ground state's own method and magnetic order. The moduli are Hill's means for a dense polycrystal at 0 K. They say how a perfect crystal gives at first, and nothing of when it yields or breaks. Our DFT code, VASP or ABINIT gives the forces and stresses, and our own scripts fit the constants to them. Outside our DFT code they also relax the atoms, and they correct VASP's stress for its cutoff."}, "notes": ["VASP strained the relaxed crystal, in vdW-DF3-opt2."], "structure": {"cell": {"a": 3.161, "c": 3.534}, "sites": [["Zr", "1a", 0, 0, 0], ["B", "2d", "1/3", "2/3", 0.5]], "relaxed_in": "vdW-DF3-opt2", "starting_structure": "a measured one from the Crystallography Open Database"}, "values": {"bulk_modulus_in_GPa": 245, "shear_modulus_in_GPa": 234, "Young's_modulus_in_GPa": 532}, "notes_on_the_results": {"notes": ["Elastic constants in GPa (atoms relaxed under strains of about 2%, x along a and y in the plane of a and b): C₁₁ = 568, C₁₂ = 59.3, C₁₃ = 128, C₃₃ = 439, C₄₄ = 257.", "A polycrystal, by Hill's mean: bulk modulus 245 GPa, shear modulus 234 GPa, Young's modulus 532 GPa, Poisson's ratio 0.14."]}, "run_times": {"this_calculation": ["The learned potential PET-OMat, finite-difference Hessian to precondition DFT's relaxation, 4 runs (3 atoms): 1 to 8 s each on 4 vCPUs (AMD EPYC), summing to 18 s.", "VASP, vdW-DF3-opt2 relaxation in a fixed cell for the elastic constants, 4 runs (3 atoms, 11,109 k-points): from 44 s (1 step) to 4.6 min (2 steps) on 16 vCPUs, summing to 10 min.", "Together these used 2.7 vCPU-hours."]}}